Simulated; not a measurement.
{"formula": "CaGa2P2", "space_group": "P6_3/mmc", "property": "effective masses", "method": {"name": "r²SCAN without spin–orbit coupling or phonons, as the bare bands' conductivity masses, averaged over each edge's carriers at 300 K", "program": "The DFT code and BoltzTraP2 26.3.1", "known_error": "In our tests against HSE06 with spin–orbit coupling, r²SCAN's mean masses were 8% off for the electrons of 12 semiconductors and 13% off for the holes of nine, which were mostly too light."}, "notes": ["A carrier's mass is the harmonic mean over directions.", "The distance to the next band is the least at one k-point, among the states within 0.1 eV of the edge."], "caution": "The crystal's structure or ground state is in some doubt; see the notes after the results.", "values": {"electron_mass_mₑ": 0.35, "electron_masses_by_direction_mₑ": {"in the ab plane": 0.26, "along c": 1.5}, "electron_density_of_states_mass_mₑ": 1.5, "effective_density_of_conduction_states_at_300_K_per_cm3": 4.5e+19, "conduction_bottom_at": "M", "distance_to_the_next_conduction_band_eV": 0.0, "hole_mass_mₑ": 0.2, "hole_masses_by_direction_mₑ": {"in the ab plane": 0.4, "along c": 0.097}, "hole_density_of_states_mass_mₑ": 0.23, "effective_density_of_valence_states_at_300_K_per_cm3": 2.8e+18, "valence_top_at": "Γ", "distance_to_the_next_valence_band_eV": 1.34}, "structure": {"cell": {"a": 3.839, "c": 16.397}, "sites": [["Ca", "2a", 0, 0, 0], ["Ga", "4f", "1/3", "2/3", 0.1754], ["P", "4f", "1/3", "2/3", 0.6154]], "relaxed_in": "r²SCAN", "starting_structure": "a calculated one from the Materials Project"}, "ground_state": {"method": "r²SCAN", "program": "dft", "energy_above_hull_meV_per_atom": 0, "magnetic_order": "none"}, "notes_on_the_results": {"notes": ["The remaining notes are on the crystal's structure and ground state.", "In r²SCAN, a gap as narrow as this crystal's is often half the real one, or less."]}, "run_times": {"this_property": ["r²SCAN single point with band energies (10 atoms, 128 k-points, bands at 32 k-points): 16 s on 4 vCPUs (Intel Xeon).", "r²SCAN single point with band energies, 5 runs (10 atoms, 128 k-points): from 4 s (bands at 104 k-points) to 15 s (bands at 193 k-points) on 16 vCPUs, summing to 39 s.", "BoltzTraP2, band interpolation and Boltzmann transport (10 atoms, 5 bands, 537 irreducible k-points): 29 s on 4 vCPUs (Intel Xeon).", "Together these used 13 vCPU-minutes."]}}